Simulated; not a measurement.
{"formula": "CaZnGe2O6", "space_group": "C2/c", "property": "infrared spectrum", "method": {"name": "r²SCAN, from the harmonic vibrations at Γ and the Born charges", "program": "dft", "known_error": "In our tests of r²SCAN on 200 measured infrared and Raman lines of 41 crystals, half of the frequencies were within 1.6% and nine in ten within 7%, soft ones worst, but no intensity was compared with a measurement."}, "notes": ["By symmetry, the optical modes are 14Ag + 16Bg, seen in Raman spectra alone; and 13Au + 14Bu, seen in infrared spectra alone.", "The lines are at their harmonic, transverse frequencies. Stability away from Γ wasn't calculated. Intensities are areas, averaged over directions and for a mole of the formula as it's written. A relative one has the largest as 100, and is null where symmetry forbids the line. Brackets give the direction of the field that is absorbed. Only the main shares of the kinetic energy are given. A line with no motion named may still stretch bonds.", "The remaining notes are on the crystal's structure and ground state.", "The gap in r²SCAN is typically 20 to 30% too narrow, by our tests."], "caution": "Some of these results are doubtful; see the notes after them.", "values": {"infrared_active_lines": 27, "strongest_line_cm-1": 319, "its_intensity_km_per_mol": 1133, "total_intensity_km_per_mol": 5916, "highest_polar_longitudinal_frequency_cm-1": 872, "lines": [{"frequency_cm-1": 92, "symmetry": "Ag", "relative_intensity": null, "raman_active": true, "kinetic_energy": "Ge 62%, O 37%"}, {"frequency_cm-1": 97, "symmetry": "Bg", "relative_intensity": null, "raman_active": true, "kinetic_energy": "Ge 55%, O 18%, Ca 16%"}, {"frequency_cm-1": 117, "symmetry": "Bu (⊥ b)", "relative_intensity": 0, "raman_active": false, "kinetic_energy": "Zn 41%, O 28%, Ge 19%"}, {"frequency_cm-1": 134, "symmetry": "Bg", "relative_intensity": null, "raman_active": true, "kinetic_energy": "Zn 70%"}, {"frequency_cm-1": 137, "symmetry": "Ag", "relative_intensity": null, "raman_active": true, "kinetic_energy": "Zn 58%, Ge 27%"}, {"frequency_cm-1": 137, "symmetry": "Bu (⊥ b)", "relative_intensity": 1, "raman_active": false, "kinetic_energy": "Ca 34%, Zn 29%, Ge 23%"}, {"frequency_cm-1": 140, "symmetry": "Au (∥ b)", "relative_intensity": 6, "raman_active": false, "kinetic_energy": "Zn 51%, O 25%, Ge 24%"}, {"frequency_cm-1": 145, "symmetry": "Ag", "relative_intensity": null, "raman_active": true, "kinetic_energy": "Ge 35%, Ca 31%, Zn 17%"}, {"frequency_cm-1": 146, "symmetry": "Bg", "relative_intensity": null, "raman_active": true, "kinetic_energy": "Ca 55%, O 34%"}, {"frequency_cm-1": 157, "symmetry": "Bg", "relative_intensity": null, "raman_active": true, "kinetic_energy": "Ca 47%, O 25%, Ge 16%"}, {"frequency_cm-1": 183, "symmetry": "Au (∥ b)", "relative_intensity": 9, "raman_active": false, "kinetic_energy": "Ca 47%, Ge 36%"}, {"frequency_cm-1": 183, "symmetry": "Bg", "relative_intensity": null, "raman_active": true, "kinetic_energy": "Zn 56%, Ge 30%"}, {"frequency_cm-1": 185, "symmetry": "Ag", "relative_intensity": null, "raman_active": true, "kinetic_energy": "O 75%, Ge 16%"}, {"frequency_cm-1": 198, "symmetry": "Bu (⊥ b)", "relative_intensity": 4, "raman_active": false, "kinetic_energy": "O 49%, Zn 21%, Ca 20%"}, {"frequency_cm-1": 205, "symmetry": "Bu (⊥ b)", "relative_intensity": 36, "raman_active": false, "kinetic_energy": "O 59%, Zn 29%"}, {"frequency_cm-1": 220, "symmetry": "Ag", "relative_intensity": null, "raman_active": true, "kinetic_energy": "Ge 33%, O 26%, Ca 22%"}, {"frequency_cm-1": 223, "symmetry": "Bu (⊥ b)", "relative_intensity": 0, "raman_active": false, "kinetic_energy": "Ge 29%, O 27%, Ca 24%"}, {"frequency_cm-1": 224, "symmetry": "Au (∥ b)", "relative_intensity": 0, "raman_active": false, "kinetic_energy": "O 51%, Ca 21%, Zn 20%"}, {"frequency_cm-1": 235, "symmetry": "Bg", "relative_intensity": null, "raman_active": true, "kinetic_energy": "Ge 40%, O 30%, Zn 16%"}, {"frequency_cm-1": 243, "symmetry": "Au (∥ b)", "relative_intensity": 0, "raman_active": false, "kinetic_energy": "O 48%, Ge 47%"}, {"frequency_cm-1": 255, "symmetry": "Ag", "relative_intensity": null, "raman_active": true, "kinetic_energy": "O 45%, Ge 36%, Ca 18%"}, {"frequency_cm-1": 256, "symmetry": "Bu (⊥ b)", "relative_intensity": 4, "raman_active": false, "kinetic_energy": "O 40%, Ca 40%, Ge 20%"}, {"frequency_cm-1": 272, "symmetry": "Bg", "relative_intensity": null, "raman_active": true, "kinetic_energy": "O 84%"}, {"frequency_cm-1": 280, "symmetry": "Au (∥ b)", "relative_intensity": 10, "raman_active": false, "kinetic_energy": "O 50%, Ge 39%"}, {"frequency_cm-1": 285, "symmetry": "Ag", "relative_intensity": null, "raman_active": true, "kinetic_energy": "O 78%"}, {"frequency_cm-1": 286, "symmetry": "Bu (⊥ b)", "relative_intensity": 13, "raman_active": false, "kinetic_energy": "O 40%, Ca 32%, Ge 18%"}, {"frequency_cm-1": 288, "symmetry": "Bg", "relative_intensity": null, "raman_active": true, "kinetic_energy": "Ge 35%, O 32%, Ca 23%"}, {"frequency_cm-1": 290, "symmetry": "Bg", "relative_intensity": null, "raman_active": true, "kinetic_energy": "O 59%, Ca 24%"}, {"frequency_cm-1": 313, "symmetry": "Au (∥ b)", "relative_intensity": 12, "raman_active": false, "kinetic_energy": "O 85%"}, {"frequency_cm-1": 319, "symmetry": "Bu (⊥ b)", "relative_intensity": 100, "raman_active": false, "kinetic_energy": "O 79%"}, {"frequency_cm-1": 322, "symmetry": "Ag", "relative_intensity": null, "raman_active": true, "kinetic_energy": "O 93%"}, {"frequency_cm-1": 349, "symmetry": "Bg", "relative_intensity": null, "raman_active": true, "kinetic_energy": "O 88%"}, {"frequency_cm-1": 355, "symmetry": "Au (∥ b)", "relative_intensity": 53, "raman_active": false, "kinetic_energy": "O 83%"}, {"frequency_cm-1": 358, "symmetry": "Bu (⊥ b)", "relative_intensity": 5, "raman_active": false, "kinetic_energy": "O 88%"}, {"frequency_cm-1": 373, "symmetry": "Bu (⊥ b)", "relative_intensity": 5, "raman_active": false, "kinetic_energy": "O 87%"}, {"frequency_cm-1": 382, "symmetry": "Ag", "relative_intensity": null, "raman_active": true, "kinetic_energy": "O 86%"}, {"frequency_cm-1": 390, "symmetry": "Au (∥ b)", "relative_intensity": 2, "raman_active": false, "kinetic_energy": "O 75%, Ge 23%"}, {"frequency_cm-1": 416, "symmetry": "Bg", "relative_intensity": null, "raman_active": true, "kinetic_energy": "O 76%"}, {"frequency_cm-1": 423, "symmetry": "Ag", "relative_intensity": null, "raman_active": true, "kinetic_energy": "O 88%"}, {"frequency_cm-1": 438, "symmetry": "Au (∥ b)", "relative_intensity": 0, "raman_active": false, "kinetic_energy": "O 94%"}, {"frequency_cm-1": 444, "symmetry": "Bg", "relative_intensity": null, "raman_active": true, "kinetic_energy": "O 90%"}, {"frequency_cm-1": 487, "symmetry": "Au (∥ b)", "relative_intensity": 4, "raman_active": false, "kinetic_energy": "O 80%, Ge 20%"}, {"frequency_cm-1": 498, "symmetry": "Bu (⊥ b)", "relative_intensity": 22, "raman_active": false, "kinetic_energy": "O 74%, Ge 25%"}, {"frequency_cm-1": 512, "symmetry": "Bg", "relative_intensity": null, "raman_active": true, "kinetic_energy": "O 71%, Ge 28%"}, {"frequency_cm-1": 544, "symmetry": "Ag", "relative_intensity": null, "raman_active": true, "kinetic_energy": "O 80%, Ge 18%"}, {"frequency_cm-1": 711, "symmetry": "Bu (⊥ b)", "relative_intensity": 68, "raman_active": false, "kinetic_energy": "O 92%", "motion": "stretches Ge–O"}, {"frequency_cm-1": 714, "symmetry": "Ag", "relative_intensity": null, "raman_active": true, "kinetic_energy": "O 92%", "motion": "stretches Ge–O"}, {"frequency_cm-1": 743, "symmetry": "Au (∥ b)", "relative_intensity": 29, "raman_active": false, "kinetic_energy": "O 89%", "motion": "stretches Ge–O"}, {"frequency_cm-1": 744, "symmetry": "Bg", "relative_intensity": null, "raman_active": true, "kinetic_energy": "O 88%", "motion": "stretches Ge–O"}, {"frequency_cm-1": 761, "symmetry": "Bu (⊥ b)", "relative_intensity": 86, "raman_active": false, "kinetic_energy": "O 81%, Ge 19%", "motion": "stretches Ge–O"}, {"frequency_cm-1": 794, "symmetry": "Ag", "relative_intensity": null, "raman_active": true, "kinetic_energy": "O 81%, Ge 19%", "motion": "stretches Ge–O"}, {"frequency_cm-1": 804, "symmetry": "Bg", "relative_intensity": null, "raman_active": true, "kinetic_energy": "O 83%, Ge 17%", "motion": "stretches Ge–O"}, {"frequency_cm-1": 812, "symmetry": "Au (∥ b)", "relative_intensity": 38, "raman_active": false, "kinetic_energy": "O 88%", "motion": "stretches Ge–O"}, {"frequency_cm-1": 820, "symmetry": "Bu (⊥ b)", "relative_intensity": 10, "raman_active": false, "kinetic_energy": "O 88%", "motion": "stretches Ge–O"}, {"frequency_cm-1": 834, "symmetry": "Ag", "relative_intensity": null, "raman_active": true, "kinetic_energy": "O 91%", "motion": "stretches Ge–O"}, {"frequency_cm-1": 838, "symmetry": "Bg", "relative_intensity": null, "raman_active": true, "kinetic_energy": "O 95%", "motion": "stretches Ge–O"}, {"frequency_cm-1": 840, "symmetry": "Au (∥ b)", "relative_intensity": 3, "raman_active": false, "kinetic_energy": "O 92%", "motion": "stretches Ge–O"}]}, "structure": {"cell": {"a": 10.173, "b": 8.958, "c": 5.434, "beta": 105.26}, "sites": [["Ca", "4e", 0, 0.1956, 0.25], ["Zn", "4e", 0, 0.5916, 0.25], ["Ge", "8f", 0.2157, 0.0986, 0.7732], ["O", "8f", 0.1085, 0.4076, 0.1343], ["O", "8f", 0.1372, 0.2631, 0.6564], ["O", "8f", 0.1413, 0.0294, 0.0153]], "relaxed_in": "r²SCAN", "starting_structure": "a measured one from the Crystallography Open Database"}, "ground_state": {"method": "r²SCAN", "program": "dft", "energy_above_hull_meV_per_atom": 10, "magnetic_order": "none"}, "notes_on_the_results": {"notes": ["The second strongest line, at 761 cm⁻¹, is 86% as strong as the strongest, so a small error could make them change places.", "The Born charges, as means over directions and each element's atoms, are 2.47 for Ca, 2.48 for Zn, 3.29 for Ge and −1.92 for O."]}, "run_times": {"this_property": ["r²SCAN DFPT Γ-point phonons, permittivity and Born charges with their ground state (20 atoms, 45 k-points, 45-point k-mesh for the density and further k-points of its own for the field's response): 44 s on 16 vCPUs (AMD EPYC)."]}}